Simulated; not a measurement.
{"formula": "Rb2MgVF6", "space_group": "Fm-3m", "property": "effective masses", "method": {"name": "r²SCAN+U without spin–orbit coupling or phonons, as the bare bands' conductivity masses, averaged over each edge's carriers at 300 K", "program": "The DFT code and BoltzTraP2 26.3.1"}, "notes": ["The distance to the next band is the least at one k-point, among the states within 0.1 eV of the edge.", "A density-of-states mass is that of one band with both spins which would hold as many carriers.", "The moments are held in their order, which a real crystal may have lost at 300 K. Another order, even of nearly the same energy, can halve or double a heavy mass.", "These masses can depend strongly on the U, and with the same U two codes differed by a quarter in one of our tests. Real carriers in such a crystal may hop as small polarons, which are left out.", "The remaining notes are on the crystal's structure and ground state.", "In our tests on five chlorides and bromides, the gap in r²SCAN with a U was up to 1.5 eV too narrow. We have tested no fluoride, whose gap may be several eV too narrow.", "r²SCAN+U can choose the wrong magnetic order, or give one to a crystal that really has none."], "caution": "Some of these results are doubtful; see the notes after them.", "values": {"electron_mass_mₑ": 0.48, "electron_density_of_states_mass_mₑ": 0.3, "effective_density_of_conduction_states_at_300_K_per_cm3": 4.1e+18, "conduction_bottom_at": "Γ", "distance_to_the_next_conduction_band_of_its_spin_eV": 0.67, "distance_to_the_conduction_bottom_of_the_other_spin_eV": 0.31, "hole_mass_mₑ": 20, "hole_density_of_states_mass_mₑ": 27, "effective_density_of_valence_states_at_300_K_per_cm3": 3.5e+21, "valence_top_at": "X", "distance_to_the_next_valence_band_of_its_spin_eV": 0.0, "distance_to_the_valence_top_of_the_other_spin_eV": "over 3"}, "structure": {"cell": {"a": 8.237}, "sites": [["Rb", "8c", 0.25, 0.25, 0.25], ["Mg", "4a", 0, 0, 0], ["V", "4b", 0.5, 0.5, 0.5], ["F", "24e", 0.2442, 0, 0]], "relaxed_in": "r²SCAN+U (U = 1 eV on V)", "starting_structure": "a calculated one from the Alexandria database"}, "ground_state": {"method": "r²SCAN+U", "program": "dft", "energy_above_hull_meV_per_atom": 0, "magnetic_order": "ferromagnetic", "kind_of_order_is_decided_in_this_method": false}, "notes_on_the_results": {"notes": ["Holes, whose edge lies at X: 20.3 mₑ in all directions. Their density-of-states mass, that of one band with both spins which would hold as many carriers as all their valleys do, is 26.9 mₑ. Two bands of one spin meet at the edge, to within 5 meV. The other spin's edge lies about 4.67 eV lower.", "The remaining notes are on the crystal's structure and ground state.", "The magnetic order is undecided, since the lowest states are too close to rank with confidence.", "The gap depends on the order: in r²SCAN+U and on the same k-points, another state, with opposed spins and no net moment, has a gap that is 0.14 eV wider."], "on_the_method": {"known_error": "We have no test on magnets or on bands as narrow as its holes', whose masses depend strongly on the functional and the U, and whose real carriers often hop as small polarons."}}, "run_times": {"this_property": ["r²SCAN+U single point with band energies, 4 runs (10 atoms, 432 k-points, spin-polarised): from 17 s (bands at 7 k-points) to 22 s (bands at 24 k-points) on 4 vCPUs (Intel Xeon), summing to 80 s.", "r²SCAN+U single point with band energies, 3 runs (10 atoms, 432 k-points, spin-polarised): from 5 s (bands at 72 k-points) to 37 s (bands at 320 k-points) on 16 vCPUs, summing to 53 s.", "BoltzTraP2, band interpolation and Boltzmann transport (10 atoms, 5 bands, 91 irreducible k-points): 8 s on 4 vCPUs (Intel Xeon).", "Together these used 20 vCPU-minutes."]}}